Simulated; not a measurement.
{"formula": "NaInGe", "space_group": "F-43m", "property": "plasma frequency and Fermi velocity", "method": {"name": "r²SCAN", "program": "The DFT code and BoltzTraP2 26.3.1", "known_error": "In our tests on 28 metals, its plasma frequencies missed the measured ones by 13% in the median and were mostly too high, most of all in the magnets Fe and FeSn, at 1.7 and 2.6 times the measured."}, "caution": "Some of these results are doubtful; see the notes after them.", "values": {"plasma_frequency_eV": null, "rms_fermi_velocity_1e5_m_per_s": null, "resistivity_times_mean_free_path_1e-16_ohm_m2": null}, "structure": {"cell": {"a": 6.602}, "sites": [["Na", "4a", 0, 0, 0], ["In", "4b", 0.5, 0.5, 0.5], ["Ge", "4c", 0.25, 0.25, 0.25]], "relaxed_in": "r²SCAN", "starting_structure": "a calculated one from the Open Quantum Materials Database"}, "ground_state": {"method": "r²SCAN", "program": "dft", "energy_above_hull_meV_per_atom": 14, "magnetic_order": "none"}, "notes_on_the_results": {"notes": ["BoltzTraP2 interpolated the bands from 624 irreducible k-points. The sums over the Fermi surface are at 300 K, without spin–orbit coupling. The plasma frequency is Drude's, unscreened. All electrons are taken to have one mean free path λ, which isn't calculated. Correlations that make electrons heavier are left out. The figures below failed a check, so they are only a guide, and aren't given as values.", "The plasma frequency is 0.26 eV in all directions. The root-mean-square velocity is 3.34 × 10⁵ m/s. On their own k-mesh, these sums have 0.006 states per eV and atom at the Fermi level.", "The resistivity times λ is 2700 × 10⁻¹⁶ Ω m² in all directions. A product of over 999 isn't given as a value, since it is only rough, and the k-mesh's noise can make it far too low.", "With under 0.02 states per eV and atom at the Fermi level the sums are unsure, since the k-meshes may miss or misjudge such small pockets of carriers. The valence and conduction bands overlap by next to nothing, if at all, so the number of carriers depends strongly on the temperature.", "The remaining notes are on the crystal's structure and ground state.", "The crystal lies 14 meV per atom above another structure of this formula, one from Alexandria in space group P6_3mc.", "The ground state's bands, in r²SCAN, touch or overlap only slightly, and that functional can close a real gap."]}, "run_times": {"this_property": ["r²SCAN single point with band energies, 7 runs (3 atoms, 9×9×9 k-mesh): from 6 s (bands at 45 k-points) to 16 s (bands at 624 k-points) on 4 vCPUs (Intel Xeon), summing to 76 s.", "BoltzTraP2, band interpolation and Boltzmann transport, 4 runs (3 atoms, 3 bands): from 5 s (45 irreducible k-points) to 9 s (624 irreducible k-points) on 4 vCPUs (Intel Xeon), summing to 26 s.", "Together these used 6.8 vCPU-minutes."]}}